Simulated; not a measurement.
{"formula": "Ca3Mg5Si8O24", "space_group": "P1", "property": "electric field gradients and quadrupole couplings", "method": {"name": "r²SCAN", "program": "dft", "known_error": "In our tests on 74 crystals, 83 quadrupole couplings of various elements lay typically 10% from the measured ones, and within 25% four times in five, though small ones can be far off."}, "notes": ["The gradients are for atoms at rest. Vzz is the tensor's principal value of largest size. A coupling is the size of eQVzz/h, for the isotope's tabulated quadrupole moment Q (Stone, IAEA, INDC(NDS)-0833, 2021). A site's number counts its element's sites in the structure's order.", "The remaining notes are on the crystal's structure and ground state.", "The gap in r²SCAN is typically 20 to 30% too narrow, by our tests."], "caution": "Some of these results are doubtful; see the notes after them.", "values": {"sites": {"Ca1": {"Vzz_1e21_V_per_m2": 4.63, "asymmetry": 0.88, "isotope": "43Ca", "quadrupole_coupling_size_MHz": 4.57, "highest_NQR_line_MHz": 0.898}, "Ca2": {"Vzz_1e21_V_per_m2": 4.3, "asymmetry": 0.75, "isotope": "43Ca", "quadrupole_coupling_size_MHz": 4.25, "highest_NQR_line_MHz": 0.856}, "Ca3": {"Vzz_1e21_V_per_m2": 4.39, "asymmetry": 0.69, "isotope": "43Ca", "quadrupole_coupling_size_MHz": 4.34, "highest_NQR_line_MHz": 0.883}, "Mg1": {"Vzz_1e21_V_per_m2": 0.7, "asymmetry": 0.51, "Vzz_axis": "at 73° to its shortest bond (to O)", "isotope": "25Mg", "quadrupole_coupling_size_MHz": 3.39, "highest_NQR_line_MHz": 0.973}, "Mg2": {"Vzz_1e21_V_per_m2": -0.27, "asymmetry": 0.63, "Vzz_axis": "at 78° to its shortest bond (to O)", "isotope": "25Mg", "quadrupole_coupling_size_MHz": 1.3, "highest_NQR_line_MHz": 0.366}, "Mg3": {"Vzz_1e21_V_per_m2": -2.73, "asymmetry": 0.24, "Vzz_axis": "towards a neighbouring O", "isotope": "25Mg", "quadrupole_coupling_size_MHz": 13.1, "highest_NQR_line_MHz": 3.89}, "Mg4": {"Vzz_1e21_V_per_m2": 0.68, "asymmetry": 0.68, "Vzz_axis": "at 76° to its shortest bond (to O)", "isotope": "25Mg", "quadrupole_coupling_size_MHz": 3.25, "highest_NQR_line_MHz": 0.907}, "Mg5": {"Vzz_1e21_V_per_m2": -0.43, "asymmetry": 0.5, "Vzz_axis": "at 76° to its shortest bond (to O)", "isotope": "25Mg", "quadrupole_coupling_size_MHz": 2.08, "highest_NQR_line_MHz": 0.597}, "Si1": {"Vzz_1e21_V_per_m2": -4.27, "asymmetry": 0.41}, "Si2": {"Vzz_1e21_V_per_m2": -4.67, "asymmetry": 0.5}, "Si3": {"Vzz_1e21_V_per_m2": -4.2, "asymmetry": 0.36}, "Si4": {"Vzz_1e21_V_per_m2": -4.04, "asymmetry": 0.49}, "Si5": {"Vzz_1e21_V_per_m2": -4.92, "asymmetry": 0.47}, "Si6": {"Vzz_1e21_V_per_m2": -3.9, "asymmetry": 0.37}, "Si7": {"Vzz_1e21_V_per_m2": -5.04, "asymmetry": 0.5}, "Si8": {"Vzz_1e21_V_per_m2": -4.37, "asymmetry": 0.42}, "O1": {"Vzz_1e21_V_per_m2": 5.21, "asymmetry": 0.47, "isotope": "17O", "quadrupole_coupling_size_MHz": 3.23, "highest_NQR_line_MHz": 0.932}, "O2": {"Vzz_1e21_V_per_m2": 5.28, "asymmetry": 0.33, "isotope": "17O", "quadrupole_coupling_size_MHz": 3.27, "highest_NQR_line_MHz": 0.96}, "O3": {"Vzz_1e21_V_per_m2": 5.04, "asymmetry": 0.05, "isotope": "17O", "quadrupole_coupling_size_MHz": 3.12, "highest_NQR_line_MHz": 0.936}, "O4": {"Vzz_1e21_V_per_m2": 5.01, "asymmetry": 0.17, "isotope": "17O", "quadrupole_coupling_size_MHz": 3.1, "highest_NQR_line_MHz": 0.925}, "O5": {"Vzz_1e21_V_per_m2": 5.24, "asymmetry": 0.32, "isotope": "17O", "quadrupole_coupling_size_MHz": 3.24, "highest_NQR_line_MHz": 0.954}, "O6": {"Vzz_1e21_V_per_m2": 7.81, "asymmetry": 0.17, "isotope": "17O", "quadrupole_coupling_size_MHz": 4.84, "highest_NQR_line_MHz": 1.44}, "O7": {"Vzz_1e21_V_per_m2": 8.27, "asymmetry": 0.1, "isotope": "17O", "quadrupole_coupling_size_MHz": 5.12, "highest_NQR_line_MHz": 1.53}, "O8": {"Vzz_1e21_V_per_m2": 4.88, "asymmetry": 0.14, "isotope": "17O", "quadrupole_coupling_size_MHz": 3.02, "highest_NQR_line_MHz": 0.903}, "O9": {"Vzz_1e21_V_per_m2": 5.32, "asymmetry": 0.46, "isotope": "17O", "quadrupole_coupling_size_MHz": 3.29, "highest_NQR_line_MHz": 0.952}, "O10": {"Vzz_1e21_V_per_m2": 7.82, "asymmetry": 0.38, "isotope": "17O", "quadrupole_coupling_size_MHz": 4.84, "highest_NQR_line_MHz": 1.41}, "O11": {"Vzz_1e21_V_per_m2": 7.77, "asymmetry": 0.21, "isotope": "17O", "quadrupole_coupling_size_MHz": 4.81, "highest_NQR_line_MHz": 1.43}, "O12": {"Vzz_1e21_V_per_m2": 4.91, "asymmetry": 0.2, "isotope": "17O", "quadrupole_coupling_size_MHz": 3.04, "highest_NQR_line_MHz": 0.904}, "O13": {"Vzz_1e21_V_per_m2": 4.83, "asymmetry": 0.2, "isotope": "17O", "quadrupole_coupling_size_MHz": 2.99, "highest_NQR_line_MHz": 0.89}, "O14": {"Vzz_1e21_V_per_m2": 4.95, "asymmetry": 0.09, "isotope": "17O", "quadrupole_coupling_size_MHz": 3.06, "highest_NQR_line_MHz": 0.917}, "O15": {"Vzz_1e21_V_per_m2": 4.83, "asymmetry": 0.13, "isotope": "17O", "quadrupole_coupling_size_MHz": 2.99, "highest_NQR_line_MHz": 0.894}, "O16": {"Vzz_1e21_V_per_m2": 4.73, "asymmetry": 0.28, "isotope": "17O", "quadrupole_coupling_size_MHz": 2.93, "highest_NQR_line_MHz": 0.866}, "O17": {"Vzz_1e21_V_per_m2": 4.91, "asymmetry": 0.19, "isotope": "17O", "quadrupole_coupling_size_MHz": 3.04, "highest_NQR_line_MHz": 0.905}, "O18": {"Vzz_1e21_V_per_m2": 7.71, "asymmetry": 0.34, "isotope": "17O", "quadrupole_coupling_size_MHz": 4.77, "highest_NQR_line_MHz": 1.4}, "O19": {"Vzz_1e21_V_per_m2": 7.91, "asymmetry": 0.21, "isotope": "17O", "quadrupole_coupling_size_MHz": 4.89, "highest_NQR_line_MHz": 1.46}, "O20": {"Vzz_1e21_V_per_m2": 4.95, "asymmetry": 0.05, "isotope": "17O", "quadrupole_coupling_size_MHz": 3.07, "highest_NQR_line_MHz": 0.919}, "O21": {"Vzz_1e21_V_per_m2": 4.97, "asymmetry": 0.03, "isotope": "17O", "quadrupole_coupling_size_MHz": 3.08, "highest_NQR_line_MHz": 0.924}, "O22": {"Vzz_1e21_V_per_m2": 7.82, "asymmetry": 0.21, "isotope": "17O", "quadrupole_coupling_size_MHz": 4.84, "highest_NQR_line_MHz": 1.44}, "O23": {"Vzz_1e21_V_per_m2": 8.47, "asymmetry": 0.14, "isotope": "17O", "quadrupole_coupling_size_MHz": 5.24, "highest_NQR_line_MHz": 1.57}, "O24": {"Vzz_1e21_V_per_m2": 4.82, "asymmetry": 0.24, "isotope": "17O", "quadrupole_coupling_size_MHz": 2.98, "highest_NQR_line_MHz": 0.885}}}, "structure": {"cell": {"a": 5.255, "b": 6.596, "c": 13.125, "alpha": 90.36, "beta": 100.84, "gamma": 102.18}, "sites": [["Ca", "1a", 0, 0, 0], ["Ca", "1a", 0.2029, 0.396, 0.7029], ["Ca", "1a", 0.5051, 0.9951, 0.5027], ["Mg", "1a", 0.3101, 0.6069, 0.3027], ["Mg", "1a", 0.3942, 0.7872, 0.8988], ["Mg", "1a", 0.7275, 0.4433, 0.2218], ["Mg", "1a", 0.8037, 0.6051, 0.8077], ["Mg", "1a", 0.9042, 0.795, 0.3968], ["Si", "1a", 0.0453, 0.4956, 0.0437], ["Si", "1a", 0.14, 0.8887, 0.6613], ["Si", "1a", 0.2507, 0.0821, 0.2498], ["Si", "1a", 0.4592, 0.3154, 0.9495], ["Si", "1a", 0.5623, 0.5049, 0.5402], ["Si", "1a", 0.6521, 0.8941, 0.1589], ["Si", "1a", 0.7329, 0.0763, 0.7542], ["Si", "1a", 0.968, 0.3162, 0.4473], ["O", "1a", 0.0549, 0.5661, 0.1619], ["O", "1a", 0.0579, 0.6678, 0.9576], ["O", "1a", 0.1139, 0.8055, 0.5447], ["O", "1a", 0.1394, 0.724, 0.7503], ["O", "1a", 0.2394, 0.91, 0.3367], ["O", "1a", 0.2721, 0.3289, 0.5154], ["O", "1a", 0.2771, 0.3613, 0.0363], ["O", "1a", 0.3285, 0.0842, 0.9046], ["O", "1a", 0.4014, 0.3174, 0.2841], ["O", "1a", 0.4103, 0.0166, 0.1612], ["O", "1a", 0.4307, 0.0643, 0.683], ["O", "1a", 0.4685, 0.4935, 0.8664], ["O", "1a", 0.5625, 0.6681, 0.4502], ["O", "1a", 0.5871, 0.5876, 0.6562], ["O", "1a", 0.6243, 0.8076, 0.0436], ["O", "1a", 0.6482, 0.7238, 0.2472], ["O", "1a", 0.7256, 0.8983, 0.8363], ["O", "1a", 0.7607, 0.3194, 0.0158], ["O", "1a", 0.789, 0.3646, 0.5343], ["O", "1a", 0.8382, 0.0837, 0.4072], ["O", "1a", 0.8616, 0.3096, 0.7944], ["O", "1a", 0.914, 0.0304, 0.6663], ["O", "1a", 0.9418, 0.0685, 0.1851], ["O", "1a", 0.976, 0.4917, 0.3625]], "relaxed_in": "r²SCAN", "starting_structure": "a calculated one from the Materials Project"}, "ground_state": {"method": "r²SCAN", "program": "dft", "energy_above_hull_meV_per_atom": 9, "magnetic_order": "none"}, "notes_on_the_results": {"notes": ["Where the asymmetry is near 1, Vzz's sign and axis say little."]}, "run_times": {"this_property": ["r²SCAN single point with electric field gradients (40 atoms, 96 k-points): 37 s on 16 vCPUs (AMD EPYC)."]}}